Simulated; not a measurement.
{"formula": "BaCuB2O5", "space_group": "C2", "property": "the electronic and static permittivities, Born charges and optical vibrations at Γ", "method": {"name": "the dielectric response, starting from the crystal as relaxed in r²SCAN+rVV10", "program": "our DFT code", "run_in": "r²SCAN+rVV10, with HSE06's ε∞", "as_run": ["Our DFT code calculated the vibrations at Γ and the Born charges in r²SCAN+rVV10, from the forces and the Berry phases with atoms moved, for the relaxed crystal, in its magnetic order. Perturbation theory here doesn't take that functional with spin, so the electronic permittivity is HSE06's, on the same structure. In our tests HSE06's electronic permittivity was 5% below the measured one in MnO, and 7 to 25% below PBEsol+U's in four oxides."], "by_quantity": ["birefringence: HSE06, on the structure from r²SCAN+rVV10, of the electrons alone, at long wavelengths; in size", "electronic permittivity: HSE06, on the structure from r²SCAN+rVV10", "refractive index: HSE06, on the structure from r²SCAN+rVV10, of the electrons alone, at long wavelengths"], "in_general": "Perturbation theory gives the electronic permittivity and, except in most magnets, the Born charges. Where it can't take the ground state's functional, another stands in. Harmonic vibrations give the ions' part. Against measurements, r²SCAN's electronic permittivity was typically 5% off (HSE06's 2%), at worst 31% high or 66% low, and the top frequency 3%. Across 120 crystals, r²SCAN's static permittivity was typically 4% off below 20, and 21% above. Our DFT code gives the electrons' response and force constants. A repeat uses VASP. Our own scripts take slopes where runs give only forces or Berry phases, impose symmetry and sum rules, find the modes, and apply Gonze and Lee's formulas."}, "notes": ["Our DFT code calculated the vibrations at Γ and the Born charges in r²SCAN+rVV10, from the forces and the Berry phases with atoms moved, for the relaxed crystal, in its magnetic order. Perturbation theory here doesn't take that functional with spin, so the electronic permittivity is HSE06's, on the same structure. In our tests HSE06's electronic permittivity was 5% below the measured one in MnO, and 7 to 25% below PBEsol+U's in four oxides."], "values": {"electronic_permittivity": "2.96 (in HSE06, on the structure from r²SCAN+rVV10)", "static_permittivity": 7.2, "refractive_index": "1.722 (in HSE06, on the structure from r²SCAN+rVV10)", "birefringence": "0.179 (in HSE06, on the structure from r²SCAN+rVV10)", "lowest_optical_vibration_at_Γ_in_cm⁻¹": "103 (in r²SCAN+rVV10)", "highest_vibration_at_Γ_without_the_longitudinal_shift_in_cm⁻¹": "1357 (in r²SCAN+rVV10)", "highest_vibration_at_Γ_with_the_longitudinal_shift_in_cm⁻¹": 1485}, "structure": {"cell": {"a": 6.475, "b": 9.129, "c": 3.941, "beta": 96.16}, "sites": [["Ba", "2a", 0, 0, 0], ["Cu", "2b", 0, 0.5904, 0.5], ["B", "4c", 0.1791, 0.3044, 0.4028], ["O", "2b", 0, 0.2337, 0.5], ["O", "4c", 0.1866, 0.7248, 0.7615], ["O", "4c", 0.2145, 0.4489, 0.4696]], "relaxed_in": "r²SCAN+rVV10", "starting_structure": "a measured one from the Crystallography Open Database"}, "notes_on_the_results": {"notes": ["Electronic permittivity ε∞, with the ions held: 3.22 along b, and from 2.61 to 3.07 in the plane of a and c, with a mean of 2.96. Well below the gap and above the vibrations, the mean gives a refractive index of 1.722, and the birefringence is 0.179.", "Born charges in e, as means over directions: Ba +2.69, Cu +1.84 (principal values +0.89, +2.30 and +2.33), B +2.14 (principal values +0.49, +2.66 and +3.26), O1 −1.71 (principal values −2.77, −1.60 and −0.76), O2 −1.81 (principal values −2.82, −1.42 and −1.20), O3 −1.73 (principal values −2.51, −1.57 and −1.11).", "Static permittivity, with the ions free and the cell held: 8.53 along b, and from 6.01 to 7.20 in the plane of a and c, with a mean of 7.24. Of the 4.28 that the ions add to the mean, 0.95 comes from the vibration at 103 cm⁻¹ (kinetic energy 53% Ba, 25% Cu and 18% O), 0.59 from that at 137 cm⁻¹ (41% Ba, 29% O and 24% Cu) and 0.39 from that at 202 cm⁻¹ (85% O). The polar vibrations' mean frequency, weighted by what each adds and taken over inverse squares, is 152 cm⁻¹.", "Optical vibrations at Γ, without the longitudinal shift, run from 103 to 1357 cm⁻¹, and number 24. The lowest one's kinetic energy is 53% Ba, 25% Cu and 18% O, and the highest one's 75% B and 25% O. With the field that a long polar wave brings, the highest frequency in any direction is 1485 cm⁻¹.", "For comparison, the crystal was relaxed again and calculated wholly in PBEsol, with a U of 7 eV on Cu, without dispersion forces. Its volume there is 1.0% larger. That gives a mean electronic permittivity of 3.48 and a static one of 8.57, with the lowest vibration at 90 cm⁻¹."]}, "run_times": {"this_calculation": ["Our DFT code, r²SCAN+rVV10 finite-difference Γ-point phonons with their ground state (18 atoms, 63 k-points, spin-polarised): 46 min on 16 vCPUs (AMD EPYC).", "Our DFT code, r²SCAN+rVV10 single point with Berry-phase polarisation, 31 runs (18 atoms, 144 k-points, spin-polarised): 50 s to 4.4 min each on 16 vCPUs, summing to 50 min.", "Our DFT code, HSE06 single point (18 atoms, 24 k-points, spin-polarised): 2.1 min on 16 vCPUs (AMD EPYC).", "Our DFT code, HSE06 DFPT permittivity and Born charges with their ground state (18 atoms, 24 k-points, spin-polarised): 12 min on 32 vCPUs (AMD EPYC).", "Our DFT code, PBEsol+U single point, 4 runs (18 atoms, spin-polarised): from 12 s (24 k-points, light settings) to 60 s (45 k-points) on 4 vCPUs (Intel Xeon), summing to 2.0 min.", "Our DFT code, PBEsol+U single point (18 atoms, 160 k-points, spin-polarised): 31 s on 16 vCPUs (Intel Xeon).", "Our DFT code, PBEsol+U search for the lowest filling of the orbitals, 2 runs (18 atoms, 12 k-points, spin-polarised, light settings): 7 to 11 s each on 4 vCPUs (Intel Xeon).", "Our DFT code, PBEsol+U relaxation (18 atoms, 45 k-points, spin-polarised, 8 steps): 24 s on 16 vCPUs (AMD EPYC).", "Our DFT code, PBEsol+U single point with band energies, 2 runs (18 atoms, 160 k-points, spin-polarised): 18 s (bands at 21 k-points) and 28 s (bands at 89 k-points) on 16 vCPUs (AMD EPYC).", "Our DFT code, PBEsol+U DFPT Γ-point phonons, permittivity and Born charges with their ground state (18 atoms, 63 k-points, 192-point k-mesh for the field's response in a reduced basis, spin-polarised): 19 min on 16 vCPUs (Intel Xeon).", "Together these used 38 vCPU-hours."]}}